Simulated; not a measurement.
{"formula": "MgSnP14", "space_group": "Pnma", "property": "refractive index and optical absorption", "method": {"name": "r²SCAN by independent particles, moved to HSE06's gap, without excitons, local fields, phonons or spin–orbit coupling", "program": "dft", "known_error": "In our tests on 54 crystals with direct gaps over 1.2 eV, it missed the refractive index measured below the gap by 3% on average, while Abbe numbers were about a quarter too high, and absorption near the edge was often only half the measured."}, "notes": ["The onsets share the error of HSE06's gap. In our tests on 150 semiconductors to which it gave 1 to 4 eV, HSE06 missed the measured gap by 0.3 eV on average, and was up to about 1 eV too narrow in ionic ones.", "The remaining notes are on the crystal's structure and ground state.", "The gap in r²SCAN is typically 20 to 30% too narrow, by our tests."], "values": {"refractive_index_at_long_wavelengths": 2.97, "electronic_permittivity": 8.82, "refractive_index_at_589_nm": 3.36, "refractive_index_at_589_nm_by_polarisation": {"along a": 3.11, "along b": 3.63, "along c": 3.31}, "birefringence_at_long_wavelengths": 0.353, "birefringence_at_589_nm": 0.521, "abbe_number": null, "onset_of_direct_absorption_at_1_per_μm_eV": 2.28, "onset_above_band_gap_eV": 0.28, "onset_of_direct_absorption_at_10_per_μm_eV": 2.67, "direct_absorption_at_589_nm_per_μm": 0, "efficiency_of_an_ideal_solar_cell_0.5_μm_thick_by_direct_absorption_percent": 14.4}, "structure": {"cell": {"a": 13.212, "b": 9.82, "c": 11.087}, "sites": [["Mg", "4c", 0.1786, 0.25, 0.0055], ["Sn", "4c", 0.3327, 0.25, 0.3997], ["P", "4c", 0.0285, 0.25, 0.1624], ["P", "4c", 0.0905, 0.25, 0.6072], ["P", "4c", 0.3276, 0.25, 0.1573], ["P", "4c", 0.4512, 0.25, 0.7769], ["P", "8d", 0.0244, 0.5763, 0.1529], ["P", "8d", 0.0602, 0.0819, 0.2882], ["P", "8d", 0.0809, 0.5788, 0.5908], ["P", "8d", 0.1391, 0.0477, 0.8652], ["P", "8d", 0.1799, 0.0762, 0.6759]], "relaxed_in": "r²SCAN", "starting_structure": "a guess, made by putting other elements into another crystal's structure, and relaxing or resizing it with learned potentials"}, "ground_state": {"method": "r²SCAN", "program": "dft", "energy_above_hull_meV_per_atom": 0, "magnetic_order": "none"}, "notes_on_the_results": {"notes": ["Every transition is moved up by 0.48 eV, which makes the least direct gap 2.09 eV, as in HSE06. The band gap in HSE06 is 2.00 eV, and without phonons nothing is absorbed between the two. The calculated cell is nearly 3 copies of a smaller one, whose bands it folds together, so the least direct gap here may be an indirect gap of that smaller cell.", "The transition across r²SCAN's least direct gap, at Γ in this cell's folded zone, is forbidden or nearly so: its Kane energy 2|p|²/m is under 0.01 eV. The first transition at that point whose mean Kane energy is 1 eV or more lies 0.88 eV higher.", "Some polarisation reaches 1 per μm at 2.22 eV, and at 2.44 eV all of them do, a spread of 0.21 eV. By axis, it is first reached at 2.44 eV along a, 2.22 eV along b and 2.34 eV along c. In between, the strongest absorption falls back to 1.8 per μm, at 2.34 eV.", "Up to 9 eV, the mean ε₂, smoothed by 0.1 eV, has a peak of 17 at 5.6 eV.", "The mean index rises by 0.5266 from 656 to 486 nm, for an Abbe number of 4.5, which doesn't count, since the crystal absorbs at or near those wavelengths.", "Sunlight (AM1.5G) offers 14.5 mA/cm² above the band gap of 2.00 eV, of which a film 500 nm thick on a mirror, with no reflection at its front, absorbs 9.3 by direct transitions. With only the radiative loss of a perfect absorber with that gap, a film's efficiency would be 14.4%."]}, "run_times": {"this_property": ["HSE06 single point with band energies (64 atoms, 4 k-points, bands at 8 k-points): 84 s on 32 vCPUs (AMD EPYC).", "r²SCAN single point with independent-particle optics (64 atoms, 3×3×3 k-mesh, 454 bands, k·p interpolation between the k-points): 1.9 min on 16 vCPUs (AMD EPYC).", "r²SCAN single point with independent-particle optics (64 atoms, 3×3×3 k-mesh, 1 k-point for the optics, 105 empty bands): 45 s on 16 vCPUs (AMD EPYC).", "Together these used 86 vCPU-minutes."]}}